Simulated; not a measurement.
{"formula": "Pd8SnBi2", "space_group": "C2/m", "property": "relaxed structure and formation energy", "method": {"name": "r²SCAN", "program": "dft", "known_error": "On alloys and other crystals with few anions or none in our tests, it missed measured formation enthalpies by 0.05 eV per atom and volumes by 1.5% on average. Its competing phases and elements may have used any of our builds. Put on one zero, their energies agreed within 0.13 meV per atom in nine of ten, but about one magnetic run in fifty ended in another state."}, "notes": ["A learned potential took the relaxation's first steps, and DFT finished it. No distortion of lower symmetry was looked for, except any that an order of spins or orbitals brings, so the crystal may be unstable against one.", "The values with spin–orbit coupling rest on a further run, with no atom moved. All the others leave it out. In our tests on four compounds of Pb, formation energies lay 0.12 eV per atom below measured enthalpies on average without the coupling, and 0.03 below with it.", "The hull is built from a list of measured and predicted phases of these elements, in the same method. Most of those were relaxed by a learned potential and then loosely by DFT, which in a few left the potential's cell as it was.", "In our tests the cohesive energies of 22 transition metals missed by 0.4 eV per atom on average, and a compound carries its elements' errors in proportion.", "Without spin–orbit coupling, which lowers free atoms of Tl, Pb, Bi and Po, the cohesive energy is too high.", "The states at the Fermi level are averaged over about 0.1 eV.", "A label such as Pd1 counts that element's sites, in the structure's order.", "The formation energy is relative to fcc Pd (ferromagnetic in r²SCAN, unlike the real metal; the moments lower that metal by about 10 meV per Pd atom), grey Sn and rhombohedral Bi.", "Our list of phases has no other structure of this formula, so none was compared.", "r²SCAN puts grey tin, the reference for Sn, about 0.1 eV per atom too far below white tin, the metal (against the real difference in Mehl et al., arXiv:2010.07168). So a metal's formation energy can be about 0.1 eV too high for each Sn atom, as our fit to measured intermetallics also finds, with a wide scatter. That changes its energy above the hull only where elemental Sn is a competing phase."], "structure": {"cell": {"a": 15.134, "b": 4.183, "c": 6.35, "beta": 107.7}, "sites": [["Pd", "4i", 0.0826, 0, 0.446], ["Pd", "4i", 0.1708, 0, 0.9236], ["Pd", "4i", 0.3531, 0, 0.7996], ["Pd", "4i", 0.4663, 0, 0.2524], ["Sn", "2a", 0, 0, 0], ["Bi", "4i", 0.299, 0, 0.338]], "relaxed_in": "r²SCAN", "before_relaxation": {"source": "a calculated one from the Alexandria database", "space_group": "C2/m", "cell": {"a": 15.127, "b": 4.228, "c": 6.421, "beta": 107.29}, "sites": [["Pd", "4i", 0.0838, 0, 0.445], ["Pd", "4i", 0.172, 0, 0.9206], ["Pd", "4i", 0.3549, 0, 0.8054], ["Pd", "4i", 0.4654, 0, 0.2574], ["Sn", "2a", 0, 0, 0], ["Bi", "4i", 0.2958, 0, 0.3399]]}}, "values": {"formation_energy_eV_per_atom": -0.315, "energy_above_hull_meV_per_atom": 30, "cohesive_energy_eV_per_atom": 4.01, "band_gap_eV": 0.0, "states_at_fermi_level_per_eV_per_atom": 0.4, "unenhanced_sommerfeld_coefficient_mJ_per_K2_per_mol_of_atoms": 0.95, "density_g_per_cm3": 12.04, "volume_Å3_per_atom": 17.41, "magnetic_order": "none", "formation_energy_with_spin_orbit_eV_per_atom": -0.278, "band_gap_with_spin_orbit_eV": 0.0, "states_at_fermi_level_with_spin_orbit_per_eV_per_atom": 0.4, "dimensions_of_bonding": 3, "is_polar": false, "nearest_neighbours_Å": {"Pd–Sn": 2.73, "Pd–Bi": 2.75}, "neighbours": {"Pd1": "1 Sn at 2.73 Å, 8 Pd at 2.77 to 3.07 Å and 3 Bi (2 at 2.82 and 1 at 3.54 Å)", "Pd2": "3 Bi (1 at 2.75 and 2 at 2.79 Å), 1 Sn at 2.77 Å and 8 Pd at 2.83 to 3.11 Å [cuboctahedron]", "Pd3": "3 Bi (1 at 2.79 and 2 at 3.04 Å), 7 Pd at 2.83 to 3.09 Å and 2 Sn at 3.04 Å [distorted cuboctahedron]", "Pd4": "1 Bi at 2.75 Å, 9 Pd at 2.77 to 3.07 Å and 2 Sn at 2.78 Å [cuboctahedron]", "Sn": "12 Pd at 2.73 to 3.04 Å [cuboctahedron]", "Bi": "10 Pd (9 at 2.75 to 3.04 and 1 at 3.54 Å) and 2 Bi at 3.56 Å"}, "lowest_mixture_of_other_formulas": [{"formula": "Pd5Bi2", "space_group": "C2/m", "share_of_atoms": 0.636, "formation_energy_eV_per_atom": -0.256, "structure_is_from": "the Materials Project"}, {"formula": "Pd3Sn", "space_group": "Pm-3m", "share_of_atoms": 0.364, "formation_energy_eV_per_atom": -0.5, "structure_is_from": "the Materials Project"}], "energy_above_that_mixture_meV_per_atom": 30}, "notes_on_the_results": {"notes": ["No lower state came from starting with parallel spins."]}, "run_times": {"relaxation_and_ground_state": ["The learned potential PET-MAD, first guess at the structure, which DFT may not use (11 atoms): 13 s on 4 vCPUs (AMD EPYC).", "r²SCAN single point, 2 runs (11 atoms): 15 s (48 k-points, spin-polarised) and 15 s (200 k-points, light settings) on 4 vCPUs (AMD EPYC).", "r²SCAN single point, 3 runs (11 atoms): from 9 s to 11 s (both of those: 200 k-points, spin-polarised, light settings) on 16 vCPUs (AMD EPYC), summing to 29 s.", "r²SCAN relaxation, 2 runs (11 atoms): 14 s (200 k-points, 6 steps) and 28 s (450 k-points, 5 steps) on 16 vCPUs (AMD EPYC).", "r²SCAN single point with band energies (11 atoms, 240 k-points, bands at 348 k-points): 21 s on 16 vCPUs (AMD EPYC).", "r²SCAN single point with density of states (11 atoms, 135 k-points, 1,080-point k-mesh for the density of states): 16 s on 16 vCPUs (AMD EPYC).", "r²SCAN+SOC single point with density of states (11 atoms, 135 k-points, 1,080-point k-mesh for the density of states): 63 s on 16 vCPUs (AMD EPYC).", "Together these used 48 vCPU-minutes."]}}